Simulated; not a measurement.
{"formula": "Hf3TiN4", "space_group": "Pm-3m", "property": "plasma frequency and Fermi velocity", "method": {"name": "r²SCAN", "program": "The DFT code and BoltzTraP2 26.3.1", "known_error": "In our tests on 28 metals, its plasma frequencies missed the measured ones by 13% in the median and were mostly too high, most of all in the magnets Fe and FeSn, at 1.7 and 2.6 times the measured."}, "notes": ["BoltzTraP2 interpolated the bands from 13398 irreducible k-points. The sums over the Fermi surface are at 300 K, without spin–orbit coupling, averaged over magnetic domains. The plasma frequency is Drude's, unscreened. All electrons are taken to have one mean free path λ, which isn't calculated. Correlations that make electrons heavier are left out.", "These are the figures of the magnetic order that is given, and can change much with that order."], "caution": "The crystal's structure or ground state is in some doubt; see the notes after the results.", "values": {"plasma_frequency_eV": 7.35, "rms_fermi_velocity_1e5_m_per_s": 7.95, "resistivity_times_mean_free_path_1e-16_ohm_m2": 7.55}, "structure": {"cell": {"a": 4.469}, "sites": [["Hf", "3c", 0, 0.5, 0.5], ["Ti", "1a", 0, 0, 0], ["N", "1b", 0.5, 0.5, 0.5], ["N", "3d", 0.5, 0, 0]], "relaxed_in": "r²SCAN", "starting_structure": "an ordered model of a disordered alloy, made by putting other elements into a structure from the Materials Project or the Crystallography Open Database and relaxing it with the learned potential PET-OMat"}, "ground_state": {"method": "r²SCAN", "program": "dft", "energy_above_hull_meV_per_atom": 42, "magnetic_order": "antiferromagnetic"}, "notes_on_the_results": {"notes": ["The remaining notes are on the crystal's structure and ground state.", "Only some starts reach its moments, and DFT often gives such a metal moments that the real one lacks, so this one's may not be real.", "Relaxing the crystal in its magnetic order failed or led to another order, so its structure is not its own minimum."]}, "run_times": {"this_property": ["r²SCAN single point with band energies, 43 runs (16 atoms, 504 k-points, spin-polarised): from 22 s (bands at 58 k-points) to 68 s (bands at 615 k-points) on 16 vCPUs, summing to 37 min.", "BoltzTraP2, band interpolation and Boltzmann transport, 5 runs (16 atoms, 20 bands): from 19 s (58 irreducible k-points) to 62 s (1,904 irreducible k-points) on 4 vCPUs (Intel Xeon), summing to 2.5 min.", "BoltzTraP2, band interpolation and Boltzmann transport, 2 runs (16 atoms, 20 bands): 2.3 min (4,920 irreducible k-points) and 18 min (13,398 irreducible k-points) on 32 vCPUs (Intel Xeon).", "Together these used 21 vCPU-hours."]}}